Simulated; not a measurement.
{"formula": "GaRhF6", "space_group": "R-3", "property": "Bader charges", "method": {"name": "r²SCAN, with Bader's analysis of the density", "program": "our DFT code", "known_error": "In our tests on over 100 crystals, our DFT code's and VASP's mean charges of an element differed by 0.01 e in the median, and by about 0.3 e at most, in perchlorates, where our DFT code's match a calculation with all the electrons."}, "notes": ["A Bader charge is not an oxidation state: in a salt it's usually smaller, and in an alloy it also counts how the atoms share the space.", "Our own script averages the atoms' charges, and gives any maximum of the density on a bond between two like atoms of a non-metal or metalloid to those atoms.", "The remaining notes are on the crystal's structure and ground state.", "In our tests on compounds of Rh, Ir, Pd, Pt or Au with oxygen or a halogen, the gap in r²SCAN was typically 30 to 50% narrower than HSE06's, which may itself be too wide."], "values": {"mean_charges_e": {"Ga": 2.23, "Rh": 1.75, "F": -0.66}, "mean_basin_volumes_Å3": {"Ga": 6.4, "Rh": 11.7, "F": 12.4}}, "structure": {"cell": {"a": 4.899, "c": 13.388}, "sites": [["Ga", "3a", 0, 0, 0], ["Rh", "3b", 0, 0, 0.5], ["F", "18f", 0.009, 0.3591, 0.7478]], "relaxed_in": "r²SCAN", "starting_structure": "a calculated one, made by putting other elements into a structure from the Materials Project or the Crystallography Open Database and relaxing it with the learned potential PET-OMat"}, "ground_state": {"method": "r²SCAN", "program": "our DFT code", "energy_above_hull_meV_per_atom": 25, "magnetic_order": "none"}, "run_times": {"this_property": ["Our DFT code, r²SCAN single point with Bader charges (8 atoms, 432 k-points): 11 s on 4 vCPUs (AMD EPYC)."]}}